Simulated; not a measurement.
{"formula": "CaFeIrP2", "space_group": "I-4m2", "property": "electric field gradients and quadrupole couplings", "method": {"name": "r²SCAN", "program": "dft", "known_error": "These runs use the DFT code's usual PAW data, as the ground state did."}, "notes": ["The gradients are for atoms at rest. Vzz is the tensor's principal value of largest size. A coupling is the size of eQVzz/h, for the isotope's tabulated quadrupole moment Q (Stone, IAEA, INDC(NDS)-0833, 2021).", "Spin–orbit coupling is left out, which can move the gradients at and beside Ir. In our tests it moved some heavy elements' by next to nothing, and Bi's in Bi₂Se₃ by over half.", "The gradients are those of the magnetic state, whose order, uneven filling of the orbitals or slight distortion can give a site a gradient or an asymmetry that the structure's symmetry forbids. Where it makes a site's atoms differ, the largest is given. An NQR line leaves out the hyperfine field of that order, which would split it.", "The remaining notes are on the crystal's structure and ground state.", "r²SCAN puts the magnetic metals Cr, Fe and Co too low in energy beside many of their compounds, so one that has been made can seem unstable, most of all where that element is among its competing phases.", "r²SCAN can give a metal moments that are too large, or that the real one lacks, and can choose the wrong order."], "caution": "Some of these results are doubtful; see the notes after them.", "structure": {"cell": {"a": 4.014, "c": 9.74}, "sites": [["Ca", "2a", 0, 0, 0], ["Fe", "2c", 0, 0.5, 0.25], ["Ir", "2d", 0, 0.5, 0.75], ["P", "4e", 0, 0, 0.3695]], "relaxed_in": "r²SCAN", "starting_structure": "a calculated one from the Alexandria database"}, "values": {"sites": {"Ca": {"Vzz_1e21_V_per_m2": -1.46, "asymmetry": 0.0, "isotope": "43Ca", "quadrupole_coupling_size_MHz": 1.44, "highest_NQR_line_MHz": 0.309}, "Fe": {"Vzz_1e21_V_per_m2": 2.64, "asymmetry": 0.17}, "Ir": {"Vzz_1e21_V_per_m2": 7.54, "asymmetry": 0.01, "Vzz_axis": "along c", "isotope": "191Ir", "quadrupole_coupling_size_MHz": 149, "highest_NQR_line_MHz": 74.4}, "P": {"Vzz_1e21_V_per_m2": 4.88, "asymmetry": 0.5}}}, "ground_state": {"method": "r²SCAN", "program": "dft", "energy_above_hull_meV_per_atom": 81, "magnetic_order": "antiferromagnetic"}, "notes_on_the_results": {"notes": ["By Löwdin's projections in the DFT code, Ir's d orbitals hold 8.17 electrons, and dxy + dx²−y² − (dxz + dyz)/2 − dz² is −0.11, with z along the axis of Vzz. These counts move charge from anions to cations, so they compare only between sites with like neighbours, and to about 0.03 electron. A positive imbalance makes Vzz more positive, but uneven p orbitals, which aren't counted, often outweigh it.", "The gradient at Ir is less sure than the known error says.", "At Ca, Fe and P, a coarser mesh of k-points may change the gradient by up to a quarter, or by 0.04 × 10²¹ V/m² where it is small."]}, "run_times": {"this_property": ["r²SCAN single point with electric field gradients (10 atoms, 2,400 k-points, spin-polarised): 59 s on 16 vCPUs (Intel Xeon).", "r²SCAN single point with electric field gradients on a coarser k-mesh as a check (10 atoms, 11×11×11 k-mesh, spin-polarised): 47 s on 16 vCPUs (Intel Xeon).", "r²SCAN single point (10 atoms, 576 k-points, spin-polarised): 56 s on 16 vCPUs (AMD EPYC).", "Together these used 43 vCPU-minutes."]}}